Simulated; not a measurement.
{"formula": "Ca2CuZn3Ge4", "space_group": "P-4m2", "property": "relaxed structure and formation energy", "method": {"name": "r²SCAN", "program": "dft", "known_error": "On alloys and other crystals with few anions or none in our tests, it missed measured formation enthalpies by 0.05 eV per atom and volumes by 1.5% on average. Its competing phases and elements may have used any of our builds. Put on one zero, their energies agreed within 0.13 meV per atom in nine of ten, but about one magnetic run in fifty ended in another state."}, "notes": ["A learned potential took the relaxation's first steps, and DFT finished it. No distortion of lower symmetry was looked for, except any that an order of spins or orbitals brings, so the crystal may be unstable against one.", "The hull is built from a list of measured and predicted phases of these elements, in the same method. Most of those were relaxed by a learned potential and then loosely by DFT, which in a few left the potential's cell as it was.", "In our tests the cohesive energies of 22 transition metals missed by 0.4 eV per atom on average, and a compound carries its elements' errors in proportion.", "The states at the Fermi level are averaged over about 0.1 eV.", "A label such as Zn1 counts that element's sites, in the structure's order.", "The formation energy is relative to fcc Ca, fcc Cu, hcp Zn and diamond Ge.", "Our list of phases has no other structure of this formula, so none was compared."], "values": {"formation_energy_eV_per_atom": -0.368, "energy_above_hull_meV_per_atom": 38, "cohesive_energy_eV_per_atom": 3.17, "band_gap_eV": 0.0, "states_at_fermi_level_per_eV_per_atom": 0.24, "unenhanced_sommerfeld_coefficient_mJ_per_K2_per_mol_of_atoms": 0.57, "density_g_per_cm3": 5.62, "volume_Å3_per_atom": 18.64, "magnetic_order": "none", "dimensions_of_bonding": 3, "is_polar": false, "nearest_neighbours_Å": {"Zn–Ge": 2.43, "Cu–Ge": 2.52, "Ca–Ge": 3.17}, "neighbours": {"Ca": "8 Ge (4 at 3.17 and 4 at 3.48 Å), 6 Zn (4 at 3.22 and 2 at 3.30 Å) and 2 Cu at 3.30 Å [1 more Ge at 3.95 Å]", "Cu": "4 Ge at 2.52 Å, 4 Zn at 2.96 Å and 4 Ca at 3.30 Å", "Zn1": "4 Ge at 2.52 Å, 4 Cu at 2.96 Å and 4 Ca at 3.30 Å", "Zn2": "5 Ge (1 at 2.43 and 4 at 2.57 Å) and 4 Ca at 3.22 Å", "Ge1 and Ge2": "4 Zn at 2.57 Å, 4 Ge at 2.96 Å and 4 Ca at 3.48 Å [distorted cuboctahedron]", "Ge3": "3 Zn (1 at 2.43 and 2 at 2.52 Å), 2 Cu at 2.52 Å and 4 Ca at 3.17 Å"}, "lowest_mixture_of_other_formulas": [{"formula": "CaCuZnGe2", "space_group": "I-4m2", "share_of_atoms": 0.5, "formation_energy_eV_per_atom": -0.419, "structure_is_from": "Alexandria"}, {"formula": "Ca2Zn6Ge3", "space_group": "P-62m", "share_of_atoms": 0.275, "formation_energy_eV_per_atom": -0.373, "structure_is_from": "OQMD"}, {"formula": "CaZnGe", "space_group": "P6_3/mmc", "share_of_atoms": 0.15, "formation_energy_eV_per_atom": -0.624, "structure_is_from": "the Materials Project"}, {"formula": "Ge", "share_of_atoms": 0.075}], "energy_above_that_mixture_meV_per_atom": 38}, "structure": {"cell": {"a": 4.182, "c": 10.659}, "sites": [["Ca", "2g", 0, 0.5, 0.2393], ["Cu", "1a", 0, 0, 0], ["Zn", "1b", 0.5, 0.5, 0], ["Zn", "2g", 0, 0.5, 0.641], ["Ge", "1c", 0.5, 0.5, 0.5], ["Ge", "1d", 0, 0, 0.5], ["Ge", "2g", 0, 0.5, 0.8685]], "relaxed_in": "r²SCAN", "before_relaxation": {"source": "a calculated one from the Alexandria database", "space_group": "P-4m2", "cell": {"a": 4.218, "c": 10.828}, "sites": [["Ca", "2g", 0, 0.5, 0.2373], ["Cu", "1a", 0, 0, 0], ["Zn", "1b", 0.5, 0.5, 0], ["Zn", "2g", 0, 0.5, 0.6428], ["Ge", "1c", 0.5, 0.5, 0.5], ["Ge", "1d", 0, 0, 0.5], ["Ge", "2g", 0, 0.5, 0.8683]]}}, "notes_on_the_results": {"notes": ["No lower state came from starting with parallel spins."]}, "run_times": {"relaxation_and_ground_state": ["The learned potential PET-MAD, first guess at the structure, which DFT may not use (10 atoms): 13 s on 4 vCPUs (AMD EPYC).", "r²SCAN single point, 5 runs (10 atoms): from 12 s (196 k-points, light settings) to 22 s (486 k-points) on 4 vCPUs (AMD EPYC), summing to 87 s.", "r²SCAN relaxation (10 atoms, 196 k-points, 6 steps): 20 s on 4 vCPUs (AMD EPYC).", "r²SCAN relaxation (10 atoms, 486 k-points, 4 steps): 10 s on 16 vCPUs (AMD EPYC).", "r²SCAN single point with band energies (10 atoms, 256 k-points, bands at 126 k-points): 10 s on 16 vCPUs (AMD EPYC).", "Together these used 13 vCPU-minutes."]}}